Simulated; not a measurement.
{"formula": "Sr2ZnO3", "space_group": "C2/c", "property": "lattice thermal conductivity", "of": {"temperature_K": 600}, "method": {"name": "the phonons' Boltzmann equation with three-phonon, four-phonon and isotope scattering, and wave-like tunnelling between branches, on forces from r²SCAN", "program": "The DFT code, phono3py 4.13 and FourPhonon 1.3, with our own scripts for the force constants", "known_error": "In our tests near 300 K, some in PBEsol, crystals that were too anharmonic for this method or had imaginary modes came out at 0.3 to 4 times the measured value."}, "notes": ["The crystal is taken as perfectly ordered, and any mixing of its elements on one kind of site, as in a solid solution, would usually lower the conductivity, and greatly if their masses differ widely.", "An element's sites are numbered in the order in which the structure lists them.", "Wavevectors q are in the reciprocal axes of the conventional cell.", "The remaining notes are on the crystal's structure and ground state.", "The gap in r²SCAN is typically 20 to 30% too narrow, by our tests."], "caution": "Some of these results are doubtful; see the notes after them.", "values": {"conductivity_W_per_m_K": null}, "structure": {"cell": {"a": 5.593, "b": 10.889, "c": 11.909, "beta": 93.98}, "sites": [["Sr", "8f", 0.2325, 0.1045, 0.4255], ["Sr", "8f", 0.231, 0.2086, 0.8482], ["Zn", "8f", 0.2214, 0.4952, 0.3384], ["O", "4e", 0, 0.6065, 0.25], ["O", "4e", 0, 0.9872, 0.25], ["O", "8f", 0.1754, 0.3208, 0.3695], ["O", "8f", 0.2224, 0.0998, 0.0282]], "relaxed_in": "r²SCAN", "starting_structure": "a calculated one from the Alexandria database"}, "ground_state": {"method": "r²SCAN", "program": "dft", "energy_above_hull_meV_per_atom": 10, "magnetic_order": "none"}, "notes_on_the_results": {"notes": ["The conductivity isn't settled, since at 600 K the calculated widths of its phonons are on average 10.0% of their frequencies, and we trust this perturbation theory only up to 8%. The fitted force constants give no imaginary phonon.", "The solution itself came to 1.28 W/(m K), as a mean over directions. That and the figures below may be far off, and count as no values. In our tests, crystals that were too anharmonic mostly came out at 0.4 to 0.9 times their measured conductivities, but CuI at 4 times. The force constants were fitted to the forces in 70 randomly displaced supercells, with Born charges found by perturbation theory with r²SCAN.", "By direction, the solution came to 1.09 W/(m K) along a, 1.35 along b and 1.39 along c.", "The heat capacity is 2.64 MJ/(m³ K). In displacements as large as classical thermal motion's, the cubic forces are 28% of the harmonic ones. The strongest bonds set that figure, which says little of a loosely held atom. Over all the modes, most of which carry little heat, the phonons' widths are on average 10.0% of their frequencies. Four-phonon collisions make 20% of the scattering of those that carry the heat.", "Half of the heat is carried by phonons below 49 cm⁻¹, and nine tenths below 188, in a spectrum that reaches 665 and whose widest gap runs from 583 to 650. Half is carried by free paths of over 7.8 nm, in modes that hold 0.42% of the heat capacity. Half is carried by phonons that are faster than 2.9 km/s, and half by those that live longer than 2.1 ps. These medians follow whichever modes still carry the heat, so more scattering can raise them.", "By frequency, in steps of 50 cm⁻¹ from zero, the shares of the heat are 50, 29, 8, 3, 2, 1 and 1%, with 5% above 350. By branch, counted from the lowest at each wavevector, the first 6 carry 17, 26, 18, 9, 6 and 1%, and the other 66 together 23%.", "These are the 8 modes with the largest shares of the heat on this mesh of 270 wavevectors, each with its number of equivalent wavevectors, its frequency, speed and lifetime, and their joint share: branch 3 at q = (0, 1/5, 0), ×2, 38 cm⁻¹, 6.0 km/s, 11 ps, 7.0%; branch 2 at q = (1/9, 0, 0), ×2, 21 cm⁻¹, 3.9 km/s, 14 ps, 4.4%; branch 3 at q = (1/9, 0, 0), ×2, 28 cm⁻¹, 4.4 km/s, 10 ps, 3.9%; branch 2 at q = (0, 1/5, 0), ×2, 20 cm⁻¹, 3.3 km/s, 15 ps, 2.9%; branch 2 at q = (0, 1/5, 1/3), ×4, 38 cm⁻¹, 3.3 km/s, 5.5 ps, 2.8%; branch 4 at q = (0, 0, 1/3), ×2, 54 cm⁻¹, 5.6 km/s, 2.4 ps, 2.4%; branch 2 at q = (1/9, 1/5, 0), ×4, 29 cm⁻¹, 3.2 km/s, 6.4 ps, 2.3%; branch 1 at q = (1/9, 1/5, 0), ×4, 23 cm⁻¹, 2.5 km/s, 9.9 ps, 2.1%. The modes nearest Γ also stand for the longer waves that the mesh misses, so their shares, and those of the lowest frequencies, depend on the mesh. The four-phonon rates are sampled at random, so the lifetime and share of a mode that is scattered mostly that way can be far off.", "It would be 14% higher without four-phonon scattering, the same with one isotope of each element, and the same by relaxation times. Tunnelling between modes gives 48% of it, or 0.61 W/(m K), which is left out of the shares of the heat above. Our own correction for the longest sound waves, which phono3py's mesh samples poorly, gives 9% of the conductivity. In grains of 100 nm, whose walls scatter every phonon, it is 1.18 W/(m K), or 92% as much. That includes 0.61 W/(m K) of tunnelling, which was calculated again with the walls' scattering added to the modes' widths. Of the heat in those grains, tunnelling aside, half is carried below 56 cm⁻¹ and nine tenths below 214, and the lowest three branches carry 56%. With tunnelling, the conductivity within such a grain is 1.01 W/(m K) along a, 1.23 along b and 1.31 along c. Tunnelling isn't calculated again for the mean values without four-phonon scattering and with one isotope of each element, but is held at 0.61 W/(m K).", "By the fitted force constants, the lowest optical mode at Γ is 60 cm⁻¹, moving the atoms mostly along a, with 58% of its kinetic energy on Sr (37% on Sr1 and 21% on Sr2), 29% on Zn and 13% on O; and the lowest mode of the waves that double the cell, at q = (0, 0, 1/2), is 41 cm⁻¹, moving the atoms mostly along a, with 61% of its kinetic energy on Sr (33% on Sr1 and 28% on Sr2), 25% on Zn and 14% on O. A mode can be low because its atoms are heavy, so these shares needn't show which atom is held most loosely.", "At 600 K its phonons are strongly damped. Heat then also shifts their frequencies, which is left out, and can change the value by a third or more.", "A separate calculation of its harmonic spectrum, by frozen waves, found no imaginary mode at its own wavevectors."]}, "run_times": {"this_property": ["Drawing of randomly displaced supercells: 2 s on 4 vCPUs (AMD EPYC).", "r²SCAN single point, 68 runs: from 10 s (72 atoms, 4 k-points) to 37 s (120 atoms, 6 k-points) on 16 vCPUs (AMD EPYC), summing to 17 min.", "r²SCAN single point, 6 runs (72 atoms): from 20 s (2 k-points) to 30 s (3 k-points) on 4 vCPUs (AMD EPYC), summing to 2.5 min.", "r²SCAN DFPT permittivity and Born charges with their ground state (24 atoms, 30 k-points, further k-points of its own for the field's response): 40 s on 16 vCPUs (AMD EPYC).", "phono3py and FourPhonon, phonon Boltzmann transport with three-phonon scattering and randomly sampled four-phonon processes, after a fit of force constants to given forces (24 atoms, 270 three-phonon q-points): 19 min on 16 vCPUs (AMD EPYC).", "Together these used 9.9 vCPU-hours."]}}